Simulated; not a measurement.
{"formula": "Ag2MgSnTe4", "space_group": "I-4", "property": "surface energy and band edges", "of": {"face": "(1 1 2)", "terminations": ["Ag2MgSn, with 4 Te at 0.93 Å beneath it as cut", "4 Te, with Ag2MgSn at 0.93 Å beneath it as cut"]}, "method": {"name": "r²SCAN+rVV10 on a slab", "program": "dft"}, "notes": ["The cut breaks 2.8 Ag–Te (2.76 to 2.79 Å), 1.4 Mg–Te (2.78 Å) and 1.4 Sn–Te (2.78 Å) bonds per nm², for the two new faces together.", "The slab's two sides differ, so its energy and stress are their means, and any pair of numbers is in the order of the terminations.", "The slab is bare and stoichiometric. A learned potential (PET-OMat) chose its cut.", "The values leave out spin–orbit coupling.", "The remaining notes are on the crystal's structure and ground state.", "r²SCAN+rVV10 puts Cu's and Ag's filled d levels too high, so such a compound's gap is typically 0.6 to 1.1 eV too narrow, and can close.", "With spin–orbit coupling a gap in r²SCAN+rVV10 is usually too narrow, so it needn't be nearer the real one than the gap without."], "caution": "Some of these results are doubtful; see the notes after them.", "structure": {"cell": {"a": 6.453, "c": 12.691}, "sites": [["Ag", "2a", 0, 0, 0], ["Ag", "2c", 0, 0.5, 0.25], ["Mg", "2b", 0, 0, 0.5], ["Sn", "2d", 0, 0.5, 0.75], ["Te", "8g", 0.2481, 0.2499, 0.8759]], "relaxed_in": "r²SCAN+rVV10", "starting_structure": "a calculated one from the Alexandria database", "slab": {"atoms": 40, "thickness_A": 18.5, "surface_cell": {"a": 7.82, "b": 9.13, "gamma": 90.0}}}, "values": {"mean_surface_energy_J_per_m2": null, "ionisation_energy_eV": null, "electron_affinity_eV": null}, "ground_state": {"method": "r²SCAN+rVV10", "program": "dft", "energy_above_hull_meV_per_atom": 35, "magnetic_order": "none"}, "notes_on_the_results": {"notes": ["As cut, the slab has an electric field inside, from a polar cut or from charge that passes between its sides, and it wasn't relaxed. Another termination of this face needn't have one. Such a field tilts a slab's levels, and makes its energy depend on its thickness. So its figures are unreliable, and none is given as a value."], "on_the_method": {"known_error": "None applies, since it gives no value."}}, "run_times": {"this_property": ["The learned potential PET-OMat, first guess at the structure, which DFT may not use (8 atoms): 8 s on 4 vCPUs (AMD EPYC).", "The learned potential PET-OMat, screening and relaxations of candidate slabs, 5 runs (at most 128 atoms): from 32 s (1 face) to 4.8 min (14 faces) on 16 vCPUs, summing to 8.6 min.", "r²SCAN+rVV10 single point, 36 runs: from 21 s (24 atoms, 9 k-points, cell with vacuum) to 6.3 min (80 atoms, 25 k-points, cell with vacuum) on 16 vCPUs (AMD EPYC), summing to 61 min.", "r²SCAN+rVV10 single point, 4 runs (8 atoms): from 28 s (128 k-points) to 36 s (120 k-points) on 4 vCPUs (AMD EPYC), summing to 2.1 min.", "r²SCAN+rVV10 relaxation in a fixed cell, 5 runs (cell with vacuum): from 46 s (24 atoms, 8 k-points, 6 steps) to 3.0 min (40 atoms, 25 k-points, 6 steps) on 16 vCPUs (AMD EPYC), summing to 7.5 min.", "HSE06 single point with band energies (8 atoms, 75 k-points, bands at 2 k-points): 39 s on 16 vCPUs (AMD EPYC).", "HSE06 single point, 3 runs: from 71 s (8 atoms, 75 k-points) to 15 min (24 atoms, 9 k-points, cell with vacuum) on 16 vCPUs (AMD EPYC), summing to 31 min.", "r²SCAN+rVV10 single point with band energies (8 atoms, 75 k-points, bands at 1 k-point): 15 s on 4 vCPUs (AMD EPYC).", "r²SCAN+rVV10 single point with band energies (40 atoms, 15 k-points, bands at 17 k-points, cell with vacuum): 1.9 min on 16 vCPUs (AMD EPYC).", "Together these used 30 vCPU-hours.", "These runs were for 9 cuts of its faces together."]}}